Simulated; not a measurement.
{"material": "amorphous SiO₂/largely crystalline HfO₂ with an oxide layer of U, at 3.6×10¹⁴ cations/cm²", "family": "thinner and thicker dipole layers between amorphous silica and largely crystalline hafnia", "design": {"dopant": "U", "codopant": null, "share": 50, "cations": 4}, "added_cations_1e14_per_cm2": {"U": 3.63}, "method": "Learned potentials made this structure. NEP89 quenched the two films, and PET-MAD relaxed them, and then, with every mass set to 25 u, melted the middle of the stack at 5000 K, held it at 3200 K for 4.5 ps, cooled it to 1400 K in 9 ps and then to 100 K, and relaxed it. r²SCAN at 500 eV (PAW, Γ point, dipole correction) then relaxed it for up to 12 steps, towards 0.12 eV/Å. Atoms tagged 0 stayed where the potentials put them, and those tagged 2 moved as one body. The undoped stacks' and crystalline oxides' values were calculated beforehand in the DFT code, with the same PAW files. A threshold shift is the vacuum step of a blank, which is the same stack with a layer of HfO₂, less this stack's. The blank's layer has as many cations as this one. What HSE06 adds to the blank is taken from a blank with eight. No cell was tested for whether bonds still join the silica to the hafnia.", "check_against_measurements": "At this dose the method failed its check. With La, Al and Y, mean shifts from the blank were 0.165 V off, where predicting no shift gives 0.166, though the three came out in the measured order. From the stack with no layer, which wasn't the check's zero, they were 0.05 V off. The measured values were interpolated or scaled from other doses, and the other elements and quantities are unchecked at this one. No measured shift was compared for U.", "limits": "There is no silicon channel, gate metal or fixed charge, and the layer was put at the interface by hand. The potentials have no explicit long-range electrostatics. PET-MAD's energies favour large dipoles more than r²SCAN's do, so it probably exaggerates differences between layers. The slab's free faces can set its gap. The melt's height is fixed by an assumed volume for each oxide, which the added thickness mostly repeats.", "note": "This is one small glass. Its step scatters from glass to glass by 0.6 to 1.2 V, depending on the layer, so only the mean of many is a prediction. A state's shares are as the DFT code divides it among the atoms, and another division would give other shares.", "zero_of_the_shifts": "The blank only adds HfO₂ to HfO₂, which should shift nothing, yet its vacuum step lies 0.21 ± 0.05 V from that of the stack with no layer, for an unknown cause. So the zero of these shifts is unsure by about that much, and those from the blank were mostly more negative than the measured ones.", "threshold_shift_of_all_cells_V": {"mean": -0.295, "standard_error": 0.068, "cells": 122, "mean_from_the_stack_with_no_layer": -0.094}, "r2SCAN": {"vacuum_step_hafnia_less_silica_eV": -0.309, "slab_gap_eV": 0.91, "highest_filled_state_shares": {"O": 0.95, "Si": 0.0, "Hf": 0.05, "U": 0.0}, "lowest_empty_state_shares": {"O": 0.08, "Si": 0.0, "Hf": 0.0, "U": 0.92}, "threshold_shift_V": -1.105, "largest_force_left_eV_per_angstrom": 0.093, "dopants": {"U": {"effective_coordination_number": 4.04, "oxygen_bond_angstrom": 1.986, "share_of_its_oxygens_on_Si": 0.44, "share_of_its_oxygens_on_Hf": 0.19}}, "Si_O_Si_bridges": 43, "oxygens_on_one_Si": 10, "O_O_bonds": 0}, "structure_from_the_learned_potentials": {"cell_angstrom": [10.5, 10.5, 28.0], "elements": "O O O O O Si Si Si Si O Si Si O O O O O O O O Si Si O O Si Si O O O O Si O O Si Si O O Si O O Si Si Si Si O Si O O O O O O Si Si O O O Si O O O O O Si O O O O O Si O O Hf O Hf Hf Hf Hf O O O O O O O O O O O Hf O O O O O O O O O O O O O O Hf Hf Hf O O O O O Hf Hf Hf O O O O O Hf Hf Hf Hf Hf Hf O Hf O Hf Hf O O O O O Hf Hf O O Hf O O O U O U O U O O O O O O O U O O O", "tags": "0110100111100100111001010110001111000011111110111000011100000000001110012211112111212112212221211212122112122121212112121221222211221111212221121111111111111111", "positions_angstrom": [[1.5, 6.109, 8.383], [2.523, 2.565, 12.153], [10.238, 0.715, 13.953], [9.453, 1.032, 5.056], [9.67, 9.264, 12.032], [4.208, 8.184, 6.061], [9.647, 2.476, 5.851], [9.694, 7.705, 11.583], [9.867, 0.319, 12.416], [4.335, 9.587, 10.653], [8.112, 4.471, 9.26], [3.072, 6.487, 8.25], [7.533, 4.379, 7.752], [8.565, 6.067, 14.475], [8.498, 3.562, 5.438], [2.8, 2.696, 7.375], [2.258, 1.394, 9.659], [0.882, 3.441, 10.687], [5.509, 7.131, 11.456], [9.347, 2.106, 7.414], [7.524, 4.675, 6.166], [1.709, 4.01, 12.014], [7.769, 8.031, 7.495], [6.064, 3.356, 15.22], [6.704, 9.218, 7.525], [10.457, 6.54, 8.715], [8.132, 7.18, 11.77], [3.265, 4.152, 5.291], [8.193, 6.123, 5.782], [9.105, 8.671, 5.255], [1.553, 1.949, 10.972], [8.093, 3.016, 9.995], [8.983, 0.614, 9.564], [7.941, 1.477, 10.494], [9.963, 10.041, 5.568], [0.976, 9.902, 5.048], [5.645, 8.907, 6.34], [2.952, 1.328, 8.24], [6.407, 0.912, 10.339], [2.696, 5.263, 11.877], [6.871, 6.201, 11.549], [4.204, 7.975, 10.865], [9.554, 1.553, 15.193], [5.876, 3.968, 13.718], [9.548, 5.22, 9.053], [2.338, 2.895, 5.819], [8.505, 1.159, 11.981], [3.625, 7.0, 9.712], [7.116, 5.37, 10.19], [3.351, 7.867, 7.414], [0.69, 3.065, 5.686], [9.98, 10.101, 7.19], [4.397, 5.188, 5.929], [5.293, 10.446, 9.647], [5.991, 9.155, 8.955], [6.51, 5.28, 12.87], [5.934, 4.643, 5.726], [2.359, 10.478, 5.663], [3.961, 5.355, 7.497], [3.424, 9.337, 5.241], [2.252, 0.192, 7.295], [2.692, 1.472, 5.068], [4.458, 0.77, 8.504], [8.807, 7.499, 6.388], [10.143, 7.243, 7.251], [4.354, 6.725, 5.314], [10.217, 7.519, 10.014], [10.206, 3.012, 15.502], [0.584, 4.219, 13.171], [9.003, 0.622, 7.971], [7.481, 0.161, 7.542], [1.732, 8.602, 17.398], [3.986, 5.019, 22.523], [5.136, 3.268, 22.948], [8.239, 8.454, 18.808], [5.62, 3.342, 17.42], [0.347, 6.825, 17.707], [0.395, 10.19, 17.717], [10.386, 3.278, 22.952], [1.591, 10.312, 19.345], [4.124, 6.735, 19.108], [1.604, 3.329, 19.253], [2.694, 3.276, 22.899], [6.902, 5.03, 17.351], [5.457, 5.019, 21.134], [9.387, 3.103, 18.696], [7.988, 1.547, 14.655], [5.456, 8.521, 21.132], [10.383, 10.277, 22.947], [5.489, 10.448, 17.572], [7.941, 10.275, 22.897], [7.983, 8.525, 20.94], [5.457, 1.522, 21.129], [9.524, 0.842, 16.654], [2.692, 10.272, 22.894], [4.34, 1.578, 17.156], [9.733, 8.53, 17.48], [2.736, 1.528, 20.939], [6.858, 1.598, 17.342], [2.734, 8.526, 20.935], [0.597, 0.8, 11.498], [5.133, 10.271, 22.944], [5.131, 6.769, 22.947], [7.202, 7.925, 17.052], [5.58, 6.7, 17.658], [1.322, 10.277, 21.421], [2.951, 1.605, 18.781], [7.985, 5.023, 20.942], [10.382, 6.774, 22.948], [1.662, 5.034, 17.256], [7.94, 6.778, 22.898], [6.162, 10.035, 15.695], [6.575, 3.272, 21.422], [8.177, 1.482, 18.812], [1.325, 3.278, 21.424], [4.056, 10.378, 19.062], [6.816, 6.786, 19.304], [7.986, 1.527, 20.941], [6.823, 10.162, 19.152], [7.943, 3.275, 22.899], [3.021, 5.014, 18.781], [3.984, 8.52, 22.52], [9.234, 8.524, 22.525], [8.272, 4.974, 18.776], [6.571, 6.771, 21.423], [9.238, 5.024, 22.526], [2.69, 6.776, 22.89], [3.989, 1.521, 22.523], [1.624, 6.755, 19.296], [0.437, 3.411, 17.413], [6.573, 10.273, 21.422], [0.206, 8.526, 21.135], [4.157, 3.298, 18.956], [6.869, 3.28, 19.264], [8.789, 8.961, 14.905], [4.404, 5.075, 17.177], [9.238, 1.526, 22.526], [3.094, 8.548, 18.851], [0.208, 1.53, 21.136], [2.735, 5.021, 20.938], [1.32, 6.775, 21.419], [4.433, 0.738, 13.796], [1.467, 1.542, 17.37], [0.206, 5.025, 21.133], [7.174, 8.211, 14.82], [9.369, 10.356, 19.092], [10.453, 5.715, 14.441], [4.324, 4.504, 13.879], [3.749, 6.333, 13.392], [6.135, 2.714, 12.753], [0.243, 7.142, 15.633], [6.693, 9.536, 13.309], [5.432, 7.212, 14.802], [3.276, 7.933, 12.225], [9.695, 5.138, 17.243], [2.201, 6.08, 14.485], [6.168, 1.019, 14.119], [4.64, 8.54, 17.44], [0.092, 6.864, 12.597], [9.35, 6.73, 19.158]]}, "structure_after_r2SCAN": {"cell_angstrom": [10.5, 10.5, 28.0], "elements": "O O O O O Si Si Si Si O Si Si O O O O O O O O Si Si O O Si Si O O O O Si O O Si Si O O Si O O Si Si Si Si O Si O O O O O O Si Si O O O Si O O O O O Si O O O O O Si O O Hf O Hf Hf Hf Hf O O O O O O O O O O O Hf O O O O O O O O O O O O O O Hf Hf Hf O O O O O Hf Hf Hf O O O O O Hf Hf Hf Hf Hf Hf O Hf O Hf Hf O O O O O Hf Hf O O Hf O O O U O U O U O O O O O O O U O O O", "tags": "0110100111100100111001010110001111000011111110111000011100000000001110012211112111212112212221211212122112122121212112121221222211221111212221121111111111111111", "positions_angstrom": [[1.5, 6.109, 8.383], [2.487, 2.581, 12.142], [10.261, 0.716, 13.895], [9.453, 1.032, 5.056], [9.678, 9.261, 11.998], [4.208, 8.184, 6.061], [9.647, 2.476, 5.851], [9.66, 7.709, 11.544], [9.862, 0.32, 12.372], [4.317, 9.61, 10.641], [8.106, 4.482, 9.255], [3.072, 6.487, 8.25], [7.533, 4.379, 7.752], [8.518, 6.141, 14.396], [8.498, 3.562, 5.438], [2.8, 2.696, 7.375], [2.269, 1.404, 9.658], [0.888, 3.471, 10.641], [5.469, 7.162, 11.43], [9.347, 2.106, 7.414], [7.524, 4.675, 6.166], [1.703, 4.035, 11.978], [7.769, 8.031, 7.495], [6.076, 3.37, 15.106], [6.704, 9.218, 7.525], [10.458, 6.542, 8.71], [8.082, 7.223, 11.69], [3.265, 4.152, 5.291], [8.193, 6.123, 5.782], [9.105, 8.671, 5.255], [1.537, 1.975, 10.946], [8.094, 3.033, 9.997], [8.974, 0.624, 9.56], [7.929, 1.491, 10.481], [9.963, 10.041, 5.568], [0.976, 9.902, 5.048], [5.645, 8.907, 6.34], [2.952, 1.328, 8.24], [6.402, 0.922, 10.32], [2.705, 5.285, 11.834], [6.832, 6.234, 11.494], [4.16, 8.007, 10.846], [9.553, 1.578, 15.103], [5.842, 3.969, 13.625], [9.539, 5.232, 9.058], [2.338, 2.895, 5.819], [8.488, 1.155, 11.964], [3.612, 7.011, 9.704], [7.078, 5.38, 10.156], [3.351, 7.867, 7.414], [0.69, 3.065, 5.686], [9.98, 10.101, 7.19], [4.397, 5.188, 5.929], [5.292, 10.452, 9.64], [5.99, 9.157, 8.955], [6.426, 5.326, 12.813], [5.934, 4.643, 5.726], [2.359, 10.478, 5.663], [3.961, 5.355, 7.497], [3.424, 9.337, 5.241], [2.252, 0.192, 7.295], [2.692, 1.472, 5.068], [4.458, 0.77, 8.504], [8.807, 7.499, 6.388], [10.143, 7.243, 7.251], [4.354, 6.725, 5.314], [10.216, 7.531, 9.995], [10.197, 3.045, 15.386], [0.58, 4.244, 13.127], [9.003, 0.622, 7.971], [7.481, 0.161, 7.542], [1.745, 8.62, 17.257], [4.024, 5.05, 22.383], [5.174, 3.299, 22.808], [8.266, 8.487, 18.685], [5.636, 3.363, 17.331], [0.372, 6.87, 17.588], [0.413, 10.219, 17.59], [10.424, 3.308, 22.812], [1.633, 10.336, 19.19], [4.155, 6.762, 18.976], [1.628, 3.366, 19.101], [2.732, 3.306, 22.758], [6.913, 5.062, 17.21], [5.495, 5.05, 20.994], [9.399, 3.15, 18.542], [8.008, 1.604, 14.551], [5.494, 8.552, 20.991], [10.421, 10.308, 22.806], [5.501, 10.477, 17.467], [7.979, 10.306, 22.757], [8.021, 8.556, 20.8], [5.496, 1.553, 20.989], [9.513, 0.871, 16.557], [2.73, 10.303, 22.754], [4.352, 1.599, 17.02], [9.743, 8.563, 17.346], [2.774, 1.558, 20.799], [6.864, 1.616, 17.214], [2.772, 8.557, 20.794], [0.561, 0.822, 11.426], [5.172, 10.302, 22.804], [5.169, 6.8, 22.806], [7.207, 7.982, 16.89], [5.576, 6.726, 17.523], [1.36, 10.308, 21.281], [2.971, 1.628, 18.645], [8.023, 5.054, 20.802], [10.42, 6.805, 22.808], [1.671, 5.072, 17.109], [7.978, 6.809, 22.757], [6.15, 10.052, 15.552], [6.613, 3.302, 21.282], [8.208, 1.507, 18.676], [1.363, 3.309, 21.283], [4.094, 10.412, 18.942], [6.856, 6.826, 19.143], [8.024, 1.558, 20.801], [6.864, 10.188, 19.009], [7.982, 3.306, 22.759], [3.039, 5.046, 18.65], [4.022, 8.551, 22.38], [9.273, 8.555, 22.385], [8.287, 5.016, 18.627], [6.609, 6.802, 21.282], [9.276, 5.055, 22.386], [2.728, 6.807, 22.75], [4.028, 1.552, 22.382], [1.66, 6.79, 19.15], [0.464, 3.439, 17.297], [6.611, 10.304, 21.282], [0.244, 8.557, 20.995], [4.178, 3.323, 18.837], [6.898, 3.316, 19.115], [8.756, 9.011, 14.791], [4.412, 5.095, 17.053], [9.276, 1.557, 22.386], [3.115, 8.58, 18.714], [0.246, 1.561, 20.995], [2.773, 5.052, 20.797], [1.358, 6.806, 21.279], [4.468, 0.766, 13.67], [1.476, 1.576, 17.235], [0.244, 5.056, 20.993], [7.154, 8.227, 14.721], [9.408, 10.389, 18.971], [10.392, 5.702, 14.408], [4.271, 4.467, 13.806], [3.801, 6.332, 13.34], [6.093, 2.745, 12.628], [0.273, 7.178, 15.482], [6.692, 9.537, 13.2], [5.355, 7.192, 14.725], [3.234, 7.93, 12.201], [9.709, 5.195, 17.052], [2.216, 6.112, 14.359], [6.193, 1.037, 14.006], [4.645, 8.575, 17.303], [-0.007, 6.804, 12.566], [9.385, 6.756, 19.015]]}, "run_times": ["melt and quench of 2 cells with the learned potential PET-MAD, 64 runs (160 atoms): 1,976 to 4,891 s each on 4 vCPUs (AMD EPYC, Intel Xeon).", "r²SCAN relaxation, 128 runs (160 atoms): 357 to 4,882 s each on 16 vCPUs (AMD EPYC, Intel Xeon).", "HSE06 single point, 4 runs (160 atoms): 571 to 777 s each on 16 vCPUs (AMD EPYC)."]}